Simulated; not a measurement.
{"formula": "CHN5O3", "space_group": "Cc", "property": "refractive index and optical absorption", "method": {"name": "r²SCAN+rVV10 by independent particles, moved to HSE06's gap, without excitons, local fields, phonons or spin–orbit coupling", "program": "dft", "known_error": "In our tests on three crystals of molecules or rare-gas atoms the refractive index was 6 to 9% too high, partly because their relaxed cells are denser than the measured ones."}, "notes": ["Local fields, which are strong in a molecule or a molecular ion, would lower the index most along its bonds, and can halve the birefringence, though they hardly changed a carbonate's.", "The onsets rest on HSE06's gap, which is too narrow in such crystals, and leave out excitons, which lower a real edge and so take back much of that error, or reverse it. In our two tests, that gap lay 0.3 and 0.4 eV above the measured edge of absorption.", "Coordinates of k are in the reciprocal axes of the conventional cell.", "The remaining notes are on the crystal's structure and ground state.", "In a crystal of molecules, the gap in r²SCAN+rVV10 was typically 35 to 45% narrower than by G₀W₀ in our tests."], "values": {"refractive_index_at_long_wavelengths": 1.76, "electronic_permittivity": 3.1, "refractive_index_at_589_nm": 1.8, "refractive_index_at_589_nm_by_polarisation": {"along c": 1.63, "along b": 1.8, "perpendicular to the bc plane": 1.95}, "birefringence_at_long_wavelengths": 0.291, "birefringence_at_589_nm": 0.323, "abbe_number": 25, "onset_of_direct_absorption_at_1_per_μm_eV": 4.68, "onset_above_band_gap_eV": 0.04, "onset_of_direct_absorption_at_10_per_μm_eV": 4.69, "direct_absorption_at_589_nm_per_μm": 0, "efficiency_of_an_ideal_solar_cell_0.5_μm_thick_by_direct_absorption_percent": 0.0}, "structure": {"cell": {"a": 7.875, "b": 8.96, "c": 6.082, "beta": 99.42}, "sites": [["C", "4a", 0, 0.1403, 0], ["H", "4a", 0.0238, 0.3809, 0.2814], ["N", "4a", 0.1802, 0.13, 0.9855], ["N", "4a", 0.2451, 0.399, 0.4515], ["N", "4a", 0.2659, 0.2809, 0.5833], ["N", "4a", 0.3856, 0.4538, 0.3943], ["N", "4a", 0.4322, 0.2542, 0.6141], ["O", "4a", 0.0925, 0.4593, 0.3812], ["O", "4a", 0.2244, 0.027, 0.8769], ["O", "4a", 0.274, 0.2263, 0.0809]], "relaxed_in": "r²SCAN+rVV10", "starting_structure": "a measured one from the Crystallography Open Database"}, "ground_state": {"method": "r²SCAN+rVV10", "program": "dft", "energy_above_hull_meV_per_atom": 694, "magnetic_order": "none"}, "notes_on_the_results": {"notes": ["Every transition is moved up by 1.21 eV, which makes the least direct gap 4.68 eV, as in HSE06. The band gap in HSE06 is 4.65 eV, and without phonons nothing is absorbed between the two.", "The transition across r²SCAN+rVV10's least direct gap, at the zone-boundary point k = (0.5, 0.5, 0), is weak: its Kane energy 2|p|²/m is 0.18 eV, as a mean over polarisations. No transition at that point up to 3.0 eV higher has a mean Kane energy of 1 eV. But absorption is strong just above that gap, so the transition across the least direct gap doesn't describe the edge.", "Some polarisation reaches 1 per μm at 4.68 eV, and at 4.85 eV all of them do, a spread of 0.17 eV. The first polarisation lies at 3° from a and the last perpendicular to the ab plane, 87° apart.", "Up to 12 eV, the mean ε₂, smoothed by 0.1 eV, has 8 peaks, of which the lowest in energy and the most prominent are 2.7 at 4.9 eV, 5.0 at 5.8 eV, 3.9 at 6.5 eV and 1.3 at 8.7 eV.", "The remaining notes are on the crystal's structure and ground state.", "Its volume ends 6% smaller than in the measured structure from which it began. The calculation leaves out thermal and zero-point expansion."]}, "run_times": {"this_property": ["HSE06 single point with band energies (20 atoms, 30 k-points, bands at 6 k-points): 22 s on 16 vCPUs (AMD EPYC).", "r²SCAN+rVV10 single point with independent-particle optics (20 atoms, 96 k-points, 48-point k-mesh for the optics, 99 bands, k·p interpolation between the k-points): 16 s on 16 vCPUs (AMD EPYC).", "r²SCAN+rVV10 single point with independent-particle optics (20 atoms, 96 k-points, 1 k-point for the optics, 30 empty bands): 12 s on 16 vCPUs (AMD EPYC).", "Together these used 13 vCPU-minutes."]}}